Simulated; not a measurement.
{"formula": "YAgZrS4", "space_group": "Imma", "property": "band gap under pressure", "method": {"name": "r²SCAN, from cells of slightly less and more volume with the shape and atoms relaxed, at 0 K", "program": "dft", "known_error": "In our tests of r²SCAN on nine mostly stiff crystals without moments, the gap's dE/d ln V was on average 1.0 eV from the measured one and its dE/dP 7 meV per GPa, though a soft crystal's error per GPa can be many times that."}, "notes": ["The remaining notes are on the crystal's structure and ground state.", "r²SCAN puts Cu's and Ag's filled d levels too high, so such a compound's gap is typically 0.6 to 1.1 eV too narrow, and can close."], "values": {"gap_slope_with_pressure_meV_per_GPa": -44.0, "gap_slope_with_log_volume_eV": 2.95, "least_direct_gap_slope_with_log_volume_eV": 2.95, "hydrostatic_bulk_modulus_GPa": 67.0}, "structure": {"cell": {"a": 7.612, "b": 7.895, "c": 11.025}, "sites": [["Ag", "4e", 0, 0.25, 0.6283], ["Y", "4a", 0, 0, 0], ["Zr", "4c", 0.25, 0.25, 0.25], ["S", "8h", 0, 0.0256, 0.2485], ["S", "8i", 0.243, 0.25, 0.0181]], "relaxed_in": "r²SCAN", "starting_structure": "a calculated one from the Alexandria database"}, "ground_state": {"method": "r²SCAN", "program": "dft", "energy_above_hull_meV_per_atom": 0, "band_gap_eV": 0.89, "magnetic_order": "none"}, "notes_on_the_results": {"notes": ["With 2% less and more volume (steps of 0.02 in ln V), and the shape and atoms relaxed, the pressure changes by +1.41 and −1.27 GPa, which is a bulk modulus of 67.0 GPa. Each 1% of volume changes a by 0.34%, b by 0.33% and c by 0.33%.", "The r²SCAN gap changes by −59 meV when squeezed and by +59 meV when stretched, so dE/d ln V is 2.95 eV and dE/dP is −44.0 meV per GPa.", "The gap stays direct, so the least direct gap has nearly the same slope."]}, "run_times": {"this_property": ["r²SCAN relaxation in a fixed cell, 6 runs (14 atoms, 5×5×5 k-mesh): from 11 s (2 steps) to 18 s (4 steps) on 16 vCPUs (AMD EPYC), summing to 82 s.", "r²SCAN single point with band energies, 3 runs (14 atoms, 72 k-points, bands at 37 k-points): 7 to 9 s each on 16 vCPUs (AMD EPYC), summing to 24 s.", "Together these used 28 vCPU-minutes."]}}